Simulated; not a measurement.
{"formula": "Mn2IrGa", "space_group": "P4/mmm", "property": "magnetic moments under pressure", "method": {"name": "r²SCAN, from cells of slightly less and more volume with the shape and atoms relaxed, at 0 K", "program": "dft", "known_error": "In our tests of r²SCAN on three strongly magnetic metals, the net moment's fall with pressure was within 12% of the measured one in two of them, but three times too small in YFe₂, and in 29 crystals whose d ln m/d ln V was 1 or more, another meta-GGA found no magnetic order in half, and typically differed by a factor of two in the rest."}, "notes": ["r²SCAN can give V, Cr or Mn moments that are too large, or that the real metal lacks, and may then make it far too soft. In one test, on ten metals in which a third or more of the atoms were of those elements and had at least 1 μB, three bulk moduli were 24 to 43% below the measured ones, and the rest within 18%.", "The values leave out spin–orbit coupling.", "The remaining notes are on the crystal's structure and ground state.", "r²SCAN can give a metal moments that are too large, or that the real one lacks, and can choose the wrong order.", "r²SCAN's large moments on Mn made several metals' volumes over 5% too large in our tests."], "values": {"log_moment_slope_with_log_volume": 0.66, "hydrostatic_bulk_modulus_GPa": 156}, "structure": {"cell": {"a": 3.759, "c": 3.963}, "sites": [["Mn", "2e", 0, 0.5, 0.5], ["Ir", "1a", 0, 0, 0], ["Ga", "1c", 0.5, 0.5, 0]], "relaxed_in": "r²SCAN", "starting_structure": "a calculated one from the Alexandria database"}, "ground_state": {"method": "r²SCAN", "program": "dft", "energy_above_hull_meV_per_atom": 0, "magnetic_order": "antiferromagnetic"}, "notes_on_the_results": {"notes": ["With 2% less and more volume (steps of 0.02 in ln V), and the shape and atoms relaxed, in the same magnetic order, the pressure changes by +3.27 and −2.98 GPa, which is a bulk modulus of 156 GPa. Each 1% of volume changes a by 0.35% and c by 0.29%.", "The integral of the spin density's size, which is 1.97 μB per atom, changes by −1.36% when squeezed and by +1.30% when stretched, so d ln m/d ln V is 0.66."]}, "run_times": {"this_property": ["r²SCAN relaxation in a fixed cell, 5 runs (8 atoms, 784 k-points, spin-polarised, 1 step): 12 to 20 s each on 16 vCPUs (Intel Xeon), summing to 74 s."]}}